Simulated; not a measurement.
{"formula": "CdTeO3", "space_group": "Pnma", "property": "an insulator's band gap by Slater's half-occupation idea, a semilocal stand-in for GW", "method": {"name": "the DFT-1/2 method, starting from the crystal as relaxed in r²SCAN", "program": "VASP 6.6.1; Quantum ESPRESSO 7.5 for the free atoms' tabulated potentials", "run_in": "PBEsol-1/2", "in_general": "Ferreira, Marques and Teles's method (2008) adds to PBEsol the change in an atom's potential on losing half an electron, cut off to give the widest gap. It is self-consistent, without spin–orbit coupling. Against Tran and Blaha's measured gaps (2017), ours average 0.3 eV too wide for 32 semiconductors (at worst 1.0), and too narrow for five wide-gap oxides (0.5), seven wide-gap halides (1.0), and copper(I) oxide and halides (0.9). Quantum ESPRESSO's atomic code gives that change in the potential, and VASP the levels. Our own scripts trim the change, add it to the PAW data, choose the shells and radii, and find the band edges.", "caveats": ["Its base functional and its rule for d shells were kept here partly because the alternatives overshot measured gaps further, and this crystal may have been among those compared."]}, "values": {"band_gap_in_PBEsol-1/2_in_eV": 3.87, "excess_of_the_least_direct_gap_over_the_band_gap_in_PBEsol-1/2_in_eV": 0}, "structure": {"cell": {"a": 7.493, "b": 14.566, "c": 11.082}, "sites": [["Cd", "8d", 0.0346, 0.0008, 0.2331], ["Cd", "8d", 0.216, 0.1327, 0.9781], ["Te", "4c", 0.1935, 0.25, 0.2311], ["Te", "4c", 0.4218, 0.25, 0.7304], ["Te", "8d", 0.1947, 0.085, 0.5008], ["O", "4c", 0.1543, 0.25, 0.8522], ["O", "4c", 0.3479, 0.25, 0.0971], ["O", "8d", 0.0195, 0.6501, 0.3327], ["O", "8d", 0.0569, 0.1519, 0.1712], ["O", "8d", 0.083, 0.5965, 0.0772], ["O", "8d", 0.1358, 0.5207, 0.5915], ["O", "8d", 0.2338, 0.5085, 0.8685]], "relaxed_in": "r²SCAN", "starting_structure": "a measured one from the Crystallography Open Database"}, "notes_on_the_results": {"notes": ["Band gap in PBEsol-1/2, by VASP, on the structure that r²SCAN gave: 3.87 eV, direct, at Γ.", "In plain PBEsol, the valence top's projection on the atoms' orbitals is 74% O p, 11% Te s and 11% Te p. Half an electron was taken from O 2p.", "The radius was scanned on a coarser k-mesh, where plain PBEsol gives a gap of 2.57 eV. With O 2p's potential cut off at 1.24, 1.45 and 1.70 Å, the gap is 3.78, 3.88 and 3.65 eV, so 1.40 Å was taken, at the peak of a curve through those.", "With the correction, Te 5s holds 17% of the top on that mesh, short of the quarter from which a shell is corrected. Correcting it too would give 4.01 eV there, in place of 3.88. With the correction, Te 5p holds 12% of the top on that mesh, short of the quarter from which a shell is corrected. Correcting it too, with a quarter of an electron from each bonded shell, would give 3.39 eV there, in place of 3.88. That threshold is only a convention, and a like crystal may fall on its other side.", "With the correction, the projection is 66% O p, 18% Te s and 12% Te p at the valence top, and 39% Te p and 35% O p at the conduction bottom.", "Band gap in r²SCAN itself, by our DFT code in the ground state: 3.07 eV, indirect, from Γ to a point near k = (0.29, 0, 0). Here k is in the reciprocal axes of the conventional cell."]}, "run_times": {"this_calculation": ["VASP, PBEsol-1/2 ground state and band-edge search, with the coarser runs that choose the correction (80 atoms, 12 k-points): 5.3 h on 60 vCPUs (Intel Xeon)."]}}